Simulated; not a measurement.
{"formula": "Ag2ScAlSe4", "space_group": "Pmn2_1", "property": "band gap under pressure", "method": {"name": "r²SCAN+rVV10, from cells of slightly less and more volume with the shape and atoms relaxed, at 0 K", "program": "dft", "known_error": "In our tests of r²SCAN on nine mostly stiff crystals without moments, the gap's dE/d ln V was on average 1.0 eV from the measured one and its dE/dP 7 meV per GPa, though a soft crystal's error per GPa can be many times that."}, "notes": ["The remaining notes are on the crystal's structure and ground state.", "r²SCAN+rVV10 puts Cu's and Ag's filled d levels too high, so such a compound's gap is typically 0.6 to 1.1 eV too narrow, and can close."], "caution": "Some of these results are doubtful; see the notes after them.", "values": {"gap_slope_with_pressure_meV_per_GPa": -17.3, "gap_slope_with_log_volume_eV": 0.8, "least_direct_gap_slope_with_log_volume_eV": 0.8, "hydrostatic_bulk_modulus_GPa": 46.6}, "structure": {"cell": {"a": 8.208, "b": 7.263, "c": 6.866}, "sites": [["Ag", "4b", 0.2415, 0.1945, 0], ["Sc", "2a", 0, 0.3391, 0.4634], ["Al", "2a", 0, 0.6769, 0.9739], ["Se", "2a", 0, 0.3761, 0.836], ["Se", "2a", 0, 0.6629, 0.3215], ["Se", "4b", 0.2382, 0.8423, 0.876]], "relaxed_in": "r²SCAN+rVV10", "starting_structure": "a calculated one from the Alexandria database"}, "ground_state": {"method": "r²SCAN+rVV10", "program": "dft", "energy_above_hull_meV_per_atom": 101, "band_gap_eV": 1.99, "magnetic_order": "none"}, "notes_on_the_results": {"notes": ["With 2% less and more volume (steps of 0.02 in ln V), and the shape and atoms relaxed, the pressure changes by +0.91 and −0.96 GPa, which is a bulk modulus of 46.6 GPa. Each 1% of volume changes a by 0.35%, b by 0.31% and c by 0.35%.", "The r²SCAN+rVV10 gap changes by −19 meV when squeezed and by +13 meV when stretched, so dE/d ln V is 0.80 eV and dE/dP is −17.3 meV per GPa.", "The gap stays direct, so the least direct gap has nearly the same slope.", "A slope of under 1 eV in the volume is within the method's error, so even its sign is unsure."]}, "run_times": {"this_property": ["r²SCAN+rVV10 relaxation in a fixed cell, 8 runs (16 atoms, 96 k-points): from 22 s (3 steps) to 1.8 min (5 steps) on 16 vCPUs, summing to 7.1 min.", "r²SCAN+rVV10 single point with band energies, 3 runs (16 atoms, bands at 30 k-points): from 10 s (36 k-points) to 16 s (24 k-points) on 16 vCPUs, summing to 42 s.", "Together these used 2.1 vCPU-hours."]}}